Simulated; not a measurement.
{"material": "amorphous Ge₄₉Se₅₁", "family": "infrared chalcogenide glasses", "design": {"base": "Se", "second": "Ge", "second_percent": 49, "third": null, "third_percent": 0, "fourth": null, "fourth_percent": 0}, "nominal_atomic_percent": {"Ge": 49.0, "Se": 51.0}, "method": "One cell of this glass, which learned potentials quenched from the melt and DFT then relaxed. One cell's values scatter about the glass's. The melts were cooled under a load, which was chosen to bring six trial glasses near their measured densities. So fast a quench leaves more disorder than a real glass has, and the composition may really crystallise or unmix. VASP then calculated the cells in r²SCAN+rVV10 at one k-point, without spin. A learned potential proposes how the ions follow a strain or a field, and directions in which it slides are pinned. That can leave one cell's modulus a fifth too high. The moduli are Voigt's averages, an upper bound. Neighbours are counted within 0.4 Å of the sum of their covalent radii but not across four-membered rings, and their means are over the atoms. The mean bond length averages each kind of bond's median. The formation energy is from the elements' crystals and molecules, with no correction. The electrons' responses are plain r²SCAN's. The spectrum is of independent electrons on a finer mesh, with the empty bands raised by HSE06's shift. Tauc's line is fitted where α is 100,000 to 400,000 per cm. The index is at 1550 nm, from that spectrum alone. The index leaves out the defects' absorption, below the Tauc gap or under 0.25 eV in r²SCAN. A nearly gapless cell's index can be a fifth from the others'.", "check_against_measurements": {"summary": "Against measurements on chalcogenide films and glasses, this method's mean error, and its root-mean-square error in a change, were: density 3% low and 4% (32 cases, and 1 with no value); Young's modulus 14% low and 20% (32 cases); index 7% high and 11% (18 cases); dielectric constant κ 4% high and 24% (8 cases, and 2 with no value); Tauc gap 22% low and 29% (27 cases). Over amorphous materials of all sorts, they were 1% high and 2% for 50 bond lengths, and 1% high and 13% for 53 coordination numbers. Between like materials the Tauc gap did no better than predicting no change. There were too few cases to judge dielectric constant κ. No formation energy or thermal conductivity was compared.", "properties": {"density": {"bar": "met", "least_change_taken_as_resolved": "10%"}, "Young's modulus": {"bar": "missed, with an error in a change of 20%, against a bar of 13% and 44% for predicting no change", "least_change_taken_as_resolved": "22%"}, "refractive index": {"bar": "missed, with an error in a change of 11%, against a bar of 3.5% and 22% for predicting no change", "least_change_taken_as_resolved": "13%"}, "mean bond length": {"bar": "missed, with an error in a change of 2.7% among films, against a bar of 2% and 22% for predicting no change", "least_change_taken_as_resolved": "4%"}, "mean coordination number": {"bar": "missed, with an error in a change of 13% (15% among films), against a bar of 10% and 69% for predicting no change", "least_change_taken_as_resolved": "17%"}}, "failed": {"Tauc gap, between like materials": "an error in a change of 29%, against a bar of 9% and 24% for predicting no change"}}, "atoms_in_the_cell": {"Ge": 49, "Se": 51}, "density_g_per_cm3": 4.785, "youngs_modulus_gpa": 29.883, "mean_coordination": 3.06, "mean_bond_length_angstrom": 2.489, "formation_energy_ev_per_atom": -0.125, "bulk_modulus_gpa": 20.762, "shear_modulus_gpa": 11.857, "failures": [], "structure_from_the_learned_potential": {"cubic_cell_side_angstrom": 13.787, "positions_angstrom": {"Ge": [[12.554, 1.025, 10.351], [13.413, 13.682, 3.789], [5.338, 1.798, 8.376], [5.411, 9.075, 3.446], [10.172, 6.344, 5.38], [12.678, 10.562, 2.437], [8.12, 1.098, 5.721], [1.988, 10.874, 12.908], [8.401, 8.024, 10.395], [2.01, 10.975, 3.728], [13.463, 7.751, 8.392], [7.622, 7.669, 0.577], [6.634, 12.273, 4.063], [9.096, 13.664, 10.719], [2.61, 7.268, 9.771], [8.099, 9.314, 12.468], [4.221, 11.719, 0.857], [12.92, 10.899, 5.814], [10.522, 9.011, 8.256], [10.961, 3.948, 11.79], [5.208, 1.391, 2.193], [8.546, 12.845, 7.172], [3.188, 5.245, 2.088], [11.479, 3.353, 7.741], [12.122, 10.751, 9.116], [1.812, 4.357, 6.831], [3.802, 12.928, 10.388], [13.049, 3.971, 4.45], [5.673, 5.857, 1.484], [3.25, 9.357, 11.215], [4.18, 6.763, 5.562], [3.113, 2.286, 12.2], [2.107, 3.007, 2.3], [12.02, 11.146, 11.578], [6.399, 0.611, 0.082], [0.147, 0.244, 8.284], [11.774, 8.776, 0.677], [8.216, 1.558, 12.464], [9.6, 3.135, 5.958], [13.579, 4.353, 9.608], [6.957, 9.305, 6.492], [4.54, 6.126, 10.911], [7.225, 11.531, 11.631], [6.616, 6.475, 9.64], [9.117, 4.491, 1.047], [4.623, 3.347, 4.599], [13.539, 5.158, 0.92], [7.222, 3.79, 11.707], [10.406, 5.866, 2.873]], "Se": [[10.254, 10.403, 13.137], [5.531, 7.675, 7.931], [5.037, 10.855, 10.298], [3.035, 1.35, 0.8], [10.264, 8.708, 5.891], [3.58, 13.784, 8.252], [4.282, 4.411, 6.858], [11.739, 12.732, 7.956], [12.207, 5.501, 6.38], [1.922, 7.031, 7.459], [0.184, 9.246, 4.023], [12.945, 1.801, 6.599], [11.826, 5.843, 13.291], [13.592, 2.857, 1.586], [7.476, 10.234, 3.243], [10.715, 3.125, 3.809], [8.146, 0.211, 3.441], [10.08, 2.431, 13.768], [4.701, 7.896, 12.501], [3.988, 9.375, 1.605], [2.24, 6.283, 3.965], [4.273, 9.532, 5.431], [7.257, 0.05, 9.03], [12.149, 13.404, 12.322], [10.35, 1.843, 9.764], [9.656, 8.112, 2.028], [13.661, 9.686, 12.48], [6.321, 11.939, 6.416], [2.412, 2.111, 4.46], [5.115, 0.816, 11.669], [8.442, 5.734, 12.733], [6.999, 3.824, 1.991], [6.776, 12.023, 0.27], [10.49, 7.089, 9.662], [0.595, 12.21, 1.811], [4.485, 12.86, 3.135], [11.432, 12.025, 3.954], [0.549, 10.073, 8.696], [5.706, 1.421, 5.865], [4.908, 4.23, 12.474], [0.425, 6.685, 10.659], [1.71, 12.834, 11.439], [1.906, 3.373, 9.113], [1.031, 12.552, 5.557], [8.288, 5.147, 6.19], [6.168, 6.827, 3.77], [7.571, 4.282, 9.388], [8.335, 9.933, 8.83], [13.297, 2.996, 11.71], [12.817, 6.237, 2.965], [1.839, 5.98, 0.194]]}}, "structure_relaxed_by_dft": {"cubic_cell_side_angstrom": 13.808, "positions_angstrom": {"Ge": [[12.583, 0.918, 10.264], [13.21, 13.575, 3.721], [5.327, 1.921, 8.432], [5.229, 9.139, 3.484], [10.176, 6.26, 5.315], [12.607, 10.48, 2.377], [8.235, 1.043, 5.852], [2.074, 10.953, 12.802], [8.422, 8.054, 10.4], [2.082, 10.821, 3.827], [13.593, 7.937, 8.526], [7.521, 7.811, 0.601], [6.754, 12.249, 4.181], [9.021, 13.74, 10.877], [2.67, 7.415, 9.625], [8.074, 9.396, 12.466], [3.11, 11.549, 1.593], [13.019, 10.799, 5.888], [11.009, 8.699, 8.273], [11.01, 3.87, 11.639], [5.05, 1.295, 2.216], [8.573, 12.903, 7.425], [3.209, 4.99, 2.087], [11.487, 3.54, 7.891], [12.115, 10.804, 9.154], [1.83, 4.269, 5.896], [3.779, 13.14, 10.369], [12.983, 3.902, 4.414], [5.639, 5.953, 1.592], [3.308, 9.507, 11.081], [4.084, 6.838, 5.798], [2.919, 2.792, 12.049], [2.068, 2.769, 2.27], [11.988, 11.24, 11.651], [6.128, 0.622, 0.007], [0.19, 0.14, 8.253], [11.747, 8.715, 0.64], [8.099, 1.613, 12.587], [9.705, 3.071, 6.086], [0.394, 4.32, 9.44], [7.501, 9.252, 6.586], [4.529, 6.175, 10.844], [7.169, 11.647, 11.654], [6.636, 6.501, 9.624], [9.113, 4.498, 1.051], [4.888, 3.315, 4.559], [13.541, 5.015, 0.837], [7.216, 3.874, 11.816], [10.365, 5.832, 2.814]], "Se": [[10.238, 10.458, 13.197], [5.717, 7.771, 7.824], [5.022, 11.067, 10.125], [2.888, 0.951, 1.032], [10.409, 8.605, 5.861], [3.588, 0.094, 8.189], [4.301, 4.502, 6.729], [11.865, 12.628, 7.639], [12.243, 5.53, 6.271], [1.822, 7.22, 7.334], [0.362, 9.147, 3.734], [13.167, 2.005, 6.835], [11.917, 5.714, 13.132], [13.562, 2.732, 1.537], [7.393, 10.183, 3.242], [10.688, 3.077, 3.843], [8.349, 0.1, 3.607], [10.057, 2.466, 0.036], [4.726, 8.027, 12.379], [4.054, 9.201, 1.487], [2.19, 6.029, 4.035], [3.836, 9.847, 5.279], [7.191, 0.175, 9.168], [12.098, 13.51, 12.333], [10.388, 1.622, 9.588], [9.639, 8.076, 2.023], [13.692, 9.839, 12.574], [6.481, 11.758, 6.524], [2.494, 2.151, 4.592], [4.931, 1.151, 11.575], [8.487, 5.826, 12.869], [7.074, 3.923, 2.111], [6.184, 12.071, 0.041], [10.499, 6.983, 9.855], [0.034, 12.386, 1.597], [4.616, 12.915, 3.363], [11.402, 11.774, 4.118], [0.591, 10.206, 8.918], [5.825, 1.419, 5.947], [4.973, 4.446, 12.603], [0.554, 6.745, 10.655], [1.69, 12.945, 11.439], [2.722, 3.578, 9.721], [1.108, 12.441, 5.395], [8.305, 5.092, 6.173], [6.018, 6.913, 3.962], [7.635, 4.3, 9.502], [8.635, 9.884, 8.815], [13.34, 2.928, 11.507], [12.77, 6.149, 2.859], [1.84, 5.916, 0.28]]}}, "run_times": ["melt and quench on a learned NEP in LAMMPS, and an anneal on PET-MAD-S 1.6, 6 runs (100 atoms): 728 to 749 s each on 4 vCPUs (Intel Xeon).", "r²SCAN+rVV10 relaxation in VASP, 6 runs (100 atoms): 637 to 1,868 s each on 16 vCPUs (AMD EPYC, Intel Xeon).", "r²SCAN response to a field in VASP, 3 runs (100 atoms): 1,366 to 2,094 s each on 16 vCPUs (AMD EPYC, Intel Xeon).", "r²SCAN+rVV10 force constants in VASP, 3 runs (100 atoms): 502 to 652 s each on 16 vCPUs (AMD EPYC).", "r²SCAN+rVV10 elastic constants in VASP, 6 runs (100 atoms): 637 to 1,465 s each on 16 vCPUs (AMD EPYC, Intel Xeon).", "HSE06 levels in VASP, 4 runs (100 atoms): 91 to 178 s each on 16 vCPUs (AMD EPYC, Intel Xeon).", "r²SCAN optical spectrum in VASP, 4 runs (100 atoms): 402 to 771 s each on 16 vCPUs (AMD EPYC, Intel Xeon).", "r²SCAN response to a field in VASP, with no result: 102 s on 16 vCPUs (Intel Xeon)."]}